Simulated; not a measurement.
{"series": "Ions by the loss of O from IrO(OH)ₙ, in the gas", "what_changes": "the number of OH ligands, n", "about": "These values are gathered from the members' own records, and the series may have further members that aren't given here. A pair of members is compared in the methods that have both. The methods disagree on it if two put it in opposite orders, each by more than any stated margin, and it's otherwise too close to tell if one is within that margin. Signs are counted likewise. A percentage is null where the mean size is within the margin. Agreement between methods doesn't show that they're right.", "quantities": [{"quantity": "the threshold at 0 K of dissociative attachment, with the electron on what is lost, in eV", "methods_and_checks": ["A threshold is the least energy that an electron has to bring for the parts at rest, with no barrier or resonance calculated, and a negative one means that the step gives out energy. Single points in PySCF, in a triple-zeta basis with diffuse functions (quadruple zeta for CCSD(T)), on ωB97X-D3(BJ) structures, with a shared spin–orbit shift and, unless the value is vertical, zero-point energy. A member may never have been made. Each ion has the lowest form that any start reached. Other isomers weren't searched for, and may lie lower. Thresholds of attachment aren't checked against measurements."], "members": [{"member": "e⁻ + IrO → Ir + O⁻", "note": "The methods disagree on the spin of IrO: the doublet is lower in r²SCAN-D4, by up to 0.04 eV. The relaxed IrO is taken as the quartet in every method. The spin–orbit shift, which is only rough for a transition metal's ions, is 0.13 eV for this value.", "ωB97M-V": 3.07, "PBE0-D3(BJ)": 3.2, "r²SCAN-D4": 3.45, "B2GP-PLYP-D3(BJ)": 3.42, "CCSD(T)": 3.24}, {"member": "e⁻ + IrO(OH) → Ir(OH) + O⁻", "note": "ωB97M-V is 0.57 eV from CCSD(T) for this value, so the main value is unsure. The spin–orbit shift, which is only rough for a transition metal's ions, is 0.33 eV for this value.", "ωB97M-V": 4.09, "PBE0-D3(BJ)": 4.3, "r²SCAN-D4": 4.6, "B2GP-PLYP-D3(BJ)": 4.78, "CCSD(T)": 4.66}, {"member": "e⁻ + IrO(OH)2 → Ir(OH)2 + O⁻", "note": "The spin–orbit shift, which is only rough for a transition metal's ions, is 0.33 eV for this value. The quartet of Ir(OH)2 lies too close to its doublet to be sure of its spin. Its own record has more doubts.", "ωB97M-V": 3.13, "PBE0-D3(BJ)": 3.44, "r²SCAN-D4": 3.71, "B2GP-PLYP-D3(BJ)": 3.71, "CCSD(T)": 3.41}], "agreement": {"margin": 0.05, "all methods": {"on_each_member's_sign": {"agree": 3, "disagree": 0}, "on_each_pair's_order": {"agree": 3, "disagree": 0}}, "PBE0-D3(BJ) against ωB97M-V": {"on_each_member's_sign": {"agree": 3, "disagree": 0}, "on_each_pair's_order": {"agree": 3, "disagree": 0}, "mean_difference": 0.217, "mean_absolute_difference_as_percent_of_the_mean_size": 6.3, "mean_absolute_difference_in_changes_between_members_as_percent_of_their_mean_size": 17.6}, "r²SCAN-D4 against ωB97M-V": {"on_each_member's_sign": {"agree": 3, "disagree": 0}, "on_each_pair's_order": {"agree": 3, "disagree": 0}, "mean_difference": 0.49, "mean_absolute_difference_as_percent_of_the_mean_size": 14.3, "mean_absolute_difference_in_changes_between_members_as_percent_of_their_mean_size": 19.6}, "B2GP-PLYP-D3(BJ) against ωB97M-V": {"on_each_member's_sign": {"agree": 3, "disagree": 0}, "on_each_pair's_order": {"agree": 3, "disagree": 0}, "mean_difference": 0.54, "mean_absolute_difference_as_percent_of_the_mean_size": 15.7, "mean_absolute_difference_in_changes_between_members_as_percent_of_their_mean_size": 33.3}, "CCSD(T) against ωB97M-V": {"on_each_member's_sign": {"agree": 3, "disagree": 0}, "on_each_pair's_order": {"agree": 3, "disagree": 0}, "mean_difference": 0.34, "mean_absolute_difference_as_percent_of_the_mean_size": 9.9, "mean_absolute_difference_in_changes_between_members_as_percent_of_their_mean_size": 39.2}}}, {"quantity": "the threshold at 0 K of dissociative ionisation, in eV", "methods_and_checks": ["A threshold is the least energy that an electron has to bring for the parts at rest, with no barrier or resonance calculated, and a negative one means that the step gives out energy. Single points in PySCF, in a triple-zeta basis with diffuse functions (quadruple zeta for CCSD(T)), on ωB97X-D3(BJ) structures, with a shared spin–orbit shift and, unless the value is vertical, zero-point energy. A member may never have been made. Each ion has the lowest form that any start reached. Other isomers weren't searched for, and may lie lower. The check that follows covers only the members that are marked as within it. On 16 measured thresholds of dissociative ionisation (of halomethanes, three hydrides and three carbonyls), ωB97M-V is off by a mean of 0.25 eV (2.1%), which passes the limit of 3% that was set beforehand, as do its trends."], "members": [{"member": "e⁻ + IrO → Ir⁺ + O + 2 e⁻", "note": "The methods disagree on the spin of IrO: the doublet is lower in r²SCAN-D4, by up to 0.04 eV. The relaxed IrO is taken as the quartet in every method. The methods disagree on the spin of Ir⁺: the triplet is lower in ωB97M-V, by up to 0.13 eV. The relaxed Ir⁺ is taken as the quintet in every method. Its own record has more doubts.", "ωB97M-V": 13.4, "PBE0-D3(BJ)": 13.43, "r²SCAN-D4": 13.78, "B2GP-PLYP-D3(BJ)": 13.61, "CCSD(T)": 13.3}, {"member": "e⁻ + IrO(OH) → Ir(OH)⁺ + O + 2 e⁻", "note": "ωB97M-V is 0.56 eV from CCSD(T) for this value, so the main value is unsure. CCSD(T) is unsure, since its triples move it by 0.90 eV for this value.", "ωB97M-V": 14.26, "PBE0-D3(BJ)": 14.3, "r²SCAN-D4": 14.82, "B2GP-PLYP-D3(BJ)": 14.88, "CCSD(T)": 14.82}, {"member": "e⁻ + IrO(OH)2 → Ir(OH)2⁺ + O + 2 e⁻", "note": "The spin–orbit shift, which is only rough for a transition metal's ions, is 0.40 eV for this value.", "ωB97M-V": 13.23, "PBE0-D3(BJ)": 13.42, "r²SCAN-D4": 13.77, "B2GP-PLYP-D3(BJ)": 13.42, "CCSD(T)": 13.26}], "agreement": {"margin": 0.05, "all methods": {"on_each_member's_sign": {"agree": 3, "disagree": 0}, "on_each_pair's_order": {"agree": 2, "disagree": 0, "too_close_to_tell": 1}}, "PBE0-D3(BJ) against ωB97M-V": {"on_each_member's_sign": {"agree": 3, "disagree": 0}, "on_each_pair's_order": {"agree": 2, "disagree": 0, "too_close_to_tell": 1}, "mean_difference": 0.0867, "mean_absolute_difference_as_percent_of_the_mean_size": 0.6, "mean_absolute_difference_in_changes_between_members_as_percent_of_their_mean_size": 15.5}, "r²SCAN-D4 against ωB97M-V": {"on_each_member's_sign": {"agree": 3, "disagree": 0}, "on_each_pair's_order": {"agree": 2, "disagree": 0, "too_close_to_tell": 1}, "mean_difference": 0.493, "mean_absolute_difference_as_percent_of_the_mean_size": 3.6, "mean_absolute_difference_in_changes_between_members_as_percent_of_their_mean_size": 17.5}, "B2GP-PLYP-D3(BJ) against ωB97M-V": {"on_each_member's_sign": {"agree": 3, "disagree": 0}, "on_each_pair's_order": {"agree": 3, "disagree": 0}, "mean_difference": 0.34, "mean_absolute_difference_as_percent_of_the_mean_size": 2.5, "mean_absolute_difference_in_changes_between_members_as_percent_of_their_mean_size": 41.7}, "CCSD(T) against ωB97M-V": {"on_each_member's_sign": {"agree": 3, "disagree": 0}, "on_each_pair's_order": {"agree": 2, "disagree": 0, "too_close_to_tell": 1}, "mean_difference": 0.163, "mean_absolute_difference_as_percent_of_the_mean_size": 1.7, "mean_absolute_difference_in_changes_between_members_as_percent_of_their_mean_size": 64.1}}}, {"quantity": "the threshold at 0 K of dissociative attachment, with the electron on what remains, in eV", "methods_and_checks": ["A threshold is the least energy that an electron has to bring for the parts at rest, with no barrier or resonance calculated, and a negative one means that the step gives out energy. Single points in PySCF, in a triple-zeta basis with diffuse functions (quadruple zeta for CCSD(T)), on ωB97X-D3(BJ) structures, with a shared spin–orbit shift and, unless the value is vertical, zero-point energy. A member may never have been made. Each ion has the lowest form that any start reached. Other isomers weren't searched for, and may lie lower. Thresholds of attachment aren't checked against measurements."], "members": [{"member": "e⁻ + IrO → Ir⁻ + O", "note": "The methods disagree on the spin of IrO: the doublet is lower in r²SCAN-D4, by up to 0.04 eV. The relaxed IrO is taken as the quartet in every method.", "ωB97M-V": 3.15, "PBE0-D3(BJ)": 3.16, "r²SCAN-D4": 3.35, "B2GP-PLYP-D3(BJ)": 3.3, "CCSD(T)": 2.97}, {"member": "e⁻ + IrO(OH) → Ir(OH)⁻ + O", "note": "CCSD(T) is unsure, since its triples move it by 0.76 eV for this value. The doublet of Ir(OH)⁻ lies too close to its quartet to be sure of its spin.", "ωB97M-V": 4.4, "PBE0-D3(BJ)": 4.43, "r²SCAN-D4": 4.78, "B2GP-PLYP-D3(BJ)": 4.91, "CCSD(T)": 4.68}, {"member": "e⁻ + IrO(OH)2 → Ir(OH)2⁻ + O", "ωB97M-V": 2.72, "PBE0-D3(BJ)": 2.97, "r²SCAN-D4": 3.46, "B2GP-PLYP-D3(BJ)": 3.09, "CCSD(T)": 2.8}], "agreement": {"margin": 0.05, "all methods": {"on_each_member's_sign": {"agree": 3, "disagree": 0}, "on_each_pair's_order": {"agree": 2, "disagree": 1}}, "PBE0-D3(BJ) against ωB97M-V": {"on_each_member's_sign": {"agree": 3, "disagree": 0}, "on_each_pair's_order": {"agree": 3, "disagree": 0}, "mean_difference": 0.0967, "mean_absolute_difference_as_percent_of_the_mean_size": 2.8, "mean_absolute_difference_in_changes_between_members_as_percent_of_their_mean_size": 14.3}, "r²SCAN-D4 against ωB97M-V": {"on_each_member's_sign": {"agree": 3, "disagree": 0}, "on_each_pair's_order": {"agree": 2, "disagree": 1}, "mean_difference": 0.44, "mean_absolute_difference_as_percent_of_the_mean_size": 12.9, "mean_absolute_difference_in_changes_between_members_as_percent_of_their_mean_size": 32.1}, "B2GP-PLYP-D3(BJ) against ωB97M-V": {"on_each_member's_sign": {"agree": 3, "disagree": 0}, "on_each_pair's_order": {"agree": 3, "disagree": 0}, "mean_difference": 0.343, "mean_absolute_difference_as_percent_of_the_mean_size": 10.0, "mean_absolute_difference_in_changes_between_members_as_percent_of_their_mean_size": 21.4}, "CCSD(T) against ωB97M-V": {"on_each_member's_sign": {"agree": 3, "disagree": 0}, "on_each_pair's_order": {"agree": 3, "disagree": 0}, "mean_difference": 0.06, "mean_absolute_difference_as_percent_of_the_mean_size": 5.3, "mean_absolute_difference_in_changes_between_members_as_percent_of_their_mean_size": 27.4}}}]}